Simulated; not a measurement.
{"formula": "Cs3AcO3", "space_group": "Imma", "property": "refractive index and optical absorption", "method": {"name": "r²SCAN+rVV10 by independent particles, moved to HSE06's gap, without excitons, local fields, phonons or spin–orbit coupling", "program": "dft", "known_error": "In our tests on 54 crystals with direct gaps over 1.2 eV, it missed the refractive index measured below the gap by 3% on average, while Abbe numbers were about a quarter too high, and absorption near the edge was often only half the measured."}, "notes": ["The onsets share the error of HSE06's gap. In our tests on 150 semiconductors to which it gave 1 to 4 eV, HSE06 missed the measured gap by 0.3 eV on average, and was up to about 1 eV too narrow in ionic ones.", "The remaining notes are on the crystal's structure and ground state.", "The gap in r²SCAN+rVV10 is typically 20 to 30% too narrow, by our tests.", "With spin–orbit coupling a gap in r²SCAN+rVV10 is usually too narrow, so it needn't be nearer the real one than the gap without."], "caution": "Some of these results are doubtful; see the notes after them.", "values": {"refractive_index_at_long_wavelengths": 1.89, "electronic_permittivity": 3.56, "refractive_index_at_589_nm": 1.94, "refractive_index_at_589_nm_by_polarisation": {"along a": 1.96, "along b": 1.93, "along c": 1.95}, "birefringence_at_long_wavelengths": 0.023, "birefringence_at_589_nm": 0.025, "abbe_number": null, "onset_of_direct_absorption_at_1_per_μm_eV": 3.64, "onset_above_band_gap_eV": 1.19, "onset_of_direct_absorption_at_10_per_μm_eV": 4.33, "direct_absorption_at_589_nm_per_μm": 0, "efficiency_of_an_ideal_solar_cell_0.5_μm_thick_by_direct_absorption_percent": 1.7}, "structure": {"cell": {"a": 7.656, "b": 8.142, "c": 12.172}, "sites": [["Cs", "4e", 0, 0.25, 0.225], ["Cs", "8f", 0.2573, 0, 0], ["Ac", "4e", 0, 0.25, 0.7781], ["O", "4e", 0, 0.25, 0.9725], ["O", "8g", 0.25, 0.554, 0.25]], "relaxed_in": "r²SCAN+rVV10", "starting_structure": "a calculated one from the Alexandria database"}, "ground_state": {"method": "r²SCAN+rVV10", "program": "dft", "energy_above_hull_meV_per_atom": 46, "magnetic_order": "none"}, "notes_on_the_results": {"notes": ["Every transition is moved up by 0.89 eV, which makes the least direct gap 2.45 eV, as in HSE06. That is also its band gap.", "The transition across r²SCAN+rVV10's least direct gap, at Γ, is forbidden or nearly so: its Kane energy 2|p|²/m is under 0.01 eV. The first transition at that point whose mean Kane energy is 1 eV or more lies 1.46 eV higher.", "Direct absorption that is under 1 per μm, but can still matter in a thick piece, begins at the least direct gap of 2.45 eV.", "Some polarisation reaches 1 per μm at 3.57 eV, and at 3.75 eV all of them do, a spread of 0.17 eV. By axis, it is first reached at 3.57 eV along a, 3.61 eV along b and 3.75 eV along c.", "Up to 9 eV, the mean ε₂, smoothed by 0.1 eV, has a peak of 4.2 at 4.8 eV.", "The mean index rises by 0.0476 from 656 to 486 nm, for an Abbe number of 19.9, which doesn't count, since the crystal absorbs at or near those wavelengths.", "Sunlight (AM1.5G) offers 6.9 mA/cm² above the band gap of 2.45 eV, of which a film 500 nm thick on a mirror, with no reflection at its front, absorbs 0.9. With only the radiative loss of a perfect absorber with that gap, a film's efficiency would be 1.7%.", "Spin–orbit coupling, which is left out, narrows the least direct gap by 0.22 eV, and may move the onsets by as much."]}, "run_times": {"this_property": ["HSE06 single point with band energies (14 atoms, 3×3×3 k-mesh, bands at 5 k-points): 20 s on 32 vCPUs (Intel Xeon).", "r²SCAN+rVV10 single point with independent-particle optics, 2 runs (14 atoms, 48 k-points): 62 s (1 k-point for the optics, 50 empty bands) and 11 min (92 empty bands, k·p interpolation between the k-points) on 4 vCPUs (Intel Xeon).", "Together these used 59 vCPU-minutes."]}}